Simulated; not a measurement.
{"material": "amorphous Al₀.₆Si₀.₄O₀.₃₈N₀.₈₈ on 4H-SiC", "family": "amorphous insulators on GaN and silicon carbide", "design": {"channel": "4H-SiC", "host": "Al", "guest": "Si", "share": 0.4, "nitrogen": 0.7}, "what": "one periodic stack of amorphous Al₀.₆Si₀.₄O₀.₃₈N₀.₈₈ and 4H-SiC(0001), with two interfaces", "formula": "Al33C120H24N55O23Si142", "method": "Quenched from the melt with the learned potential PET-MAD, and partly relaxed in r²SCAN with the channel's inner planes held. The barriers use this stack's line-up, HSE06 edges for the channel, and dielectric-dependent PBE0 edges for the vibrating glass. The channel is two mirrored halves, whose backs are capped with hydrogen and face each other across a gap.", "check_against_measurements": {"summary": "Barriers for holes were compared with 18 photoemission values from three groups, mostly of simple oxides on GaN. A change of insulator within one group's values was 0.63 eV off, against 1.03 eV for predicting no change, but among the metal oxides alone it was hardly better than predicting no change. Barriers for electrons failed the same check (1.6 eV off, no better than no change), and oxynitrides, the interface's own dipole and the other properties are unchecked.", "properties": {"barrier for holes": {"bar": "missed, with an error in a change of 0.63 eV, where 0.5 was allowed and predicting no change gives 1.03", "least_change_taken_as_resolved": "0.65 eV"}}, "failed": {"barrier for electrons": "an error in a change of 1.63 eV, against a bar of 0.50 and 1.60 for predicting no change"}}, "known_limit": "Against 12 measured cases on GaN and SiC, ten of this method's conduction edges were within about 0.8 eV, as often high as low. MgO's was about 3 eV too low, and that of an oxide of Al and Ti 1.5 eV too high. So a change in the barrier for electrons between insulators was no better than predicting none.", "caveats": ["By our own rule, a cell is partly crystallised if its cations' strongest Bragg peak is over half a perfect crystal's. Glassy ones have 0.15 to 0.4 of it, and some lie between.", "The hybrid's gaps of these glasses can miss those of real films by about 2 eV either way. Silica's is 9.9 eV against a measured 8.9 (Afanas'ev and Stesmans, 2000), and MgO's barriers on GaN are 2.3 eV for holes and 0.1 for electrons, against a measured 1.2 and 2.8 (Supardan and colleagues, 2019)."], "quench_ps": 13.8, "partly_crystallised": false, "strongest_bragg_peak_of_the_cations": 0.236, "barriers_ev": {"electrons": 0.733, "holes": 1.099}, "r2scan_gap_at_one_k_point_ev": 2.526, "largest_force_left_ev_angstrom": 0.058, "structure_from_learned_potential": {"lattice_angstrom": [[9.228, 5.328, 0.0], [-9.228, 5.328, 0.0], [0.0, 0.0, 45.13]], "sites_fractional": [["Si", 0.9992, 0.5066, 0.6069], ["Si", 0.1718, 0.8389, 0.6101], ["Si", 0.9995, 0.0002, 0.6062], ["Si", 0.1629, 0.333, 0.6075], ["Si", 0.3311, 0.6635, 0.6075], ["Si", 0.3296, 0.1677, 0.6079], ["Si", 0.4947, 0.4978, 0.6095], ["Si", 0.669, 0.8338, 0.6078], ["Si", 0.4997, 0.9981, 0.6044], ["Si", 0.6593, 0.3338, 0.6067], ["Si", 0.8345, 0.6699, 0.609], ["Si", 0.8309, 0.1709, 0.6048], ["C", 0.1687, 0.671, 0.5935], ["C", 0.3348, 0.0032, 0.5938], ["C", 0.1634, 0.1668, 0.5934], ["C", 0.3304, 0.4974, 0.5934], ["C", 0.5001, 0.8313, 0.5933], ["C", 0.4957, 0.335, 0.5932], ["C", 0.6645, 0.6652, 0.5948], ["C", 0.8329, 0.0026, 0.5934], ["C", 0.6646, 0.1684, 0.5921], ["C", 0.8287, 0.5013, 0.5937], ["C", 0.0019, 0.8351, 0.5936], ["C", 0.9987, 0.3356, 0.5932], ["Si", 0.1671, 0.6679, 0.5519], ["Si", 0.3329, 0.0001, 0.5517], ["Si", 0.1663, 0.1667, 0.5514], ["Si", 0.3329, 0.4993, 0.5517], ["Si", 0.4997, 0.8322, 0.5513], ["Si", 0.4993, 0.3342, 0.5516], ["Si", 0.6659, 0.6656, 0.5523], ["Si", 0.8332, 0.0001, 0.5512], ["Si", 0.6663, 0.1674, 0.5506], ["Si", 0.8323, 0.5009, 0.5518], ["Si", 0.0006, 0.8332, 0.5519], ["Si", 0.0003, 0.3341, 0.5513], ["C", 0.1667, 0.5, 0.5376], ["C", 0.3333, 0.8333, 0.5376], ["C", 0.1667, 1.0, 0.5376], ["C", 0.3333, 0.3333, 0.5376], ["C", 0.5, 0.6667, 0.5376], ["C", 0.5, 0.1667, 0.5376], ["C", 0.6667, 0.5, 0.5376], ["C", 0.8333, 0.8333, 0.5376], ["C", 0.6667, 1.0, 0.5376], ["C", 0.8333, 0.3333, 0.5376], ["C", 0.0, 0.6667, 0.5376], ["C", 0.0, 0.1667, 0.5376], ["Si", 0.1667, 0.5, 0.4956], ["Si", 0.3333, 0.8333, 0.4956], ["Si", 0.1667, 1.0, 0.4956], ["Si", 0.3333, 0.3333, 0.4956], ["Si", 0.5, 0.6667, 0.4956], ["Si", 0.5, 0.1667, 0.4956], ["Si", 0.6667, 0.5, 0.4956], ["Si", 0.8333, 0.8333, 0.4956], ["Si", 0.6667, 1.0, 0.4956], ["Si", 0.8333, 0.3333, 0.4956], ["Si", 0.0, 0.6667, 0.4956], ["Si", 0.0, 0.1667, 0.4956], ["C", 0.1667, 0.6667, 0.4817], ["C", 0.3333, 0.0, 0.4817], ["C", 0.1667, 0.1667, 0.4817], ["C", 0.3333, 0.5, 0.4817], ["C", 0.5, 0.8333, 0.4817], ["C", 0.5, 0.3333, 0.4817], ["C", 0.6667, 0.6667, 0.4817], ["C", 0.8333, 0.0, 0.4817], ["C", 0.6667, 0.1667, 0.4817], ["C", 0.8333, 0.5, 0.4817], ["C", 0.0, 0.8333, 0.4817], ["C", 0.0, 0.3333, 0.4817], ["Si", 0.1667, 0.6667, 0.4398], ["Si", 0.3333, 0.0, 0.4398], ["Si", 0.1667, 0.1667, 0.4398], ["Si", 0.3333, 0.5, 0.4398], ["Si", 0.5, 0.8333, 0.4398], ["Si", 0.5, 0.3333, 0.4398], ["Si", 0.6667, 0.6667, 0.4398], ["Si", 0.8333, 0.0, 0.4398], ["Si", 0.6667, 0.1667, 0.4398], ["Si", 0.8333, 0.5, 0.4398], ["Si", 0.0, 0.8333, 0.4398], ["Si", 0.0, 0.3333, 0.4398], ["C", 1.0, 0.5, 0.426], ["C", 0.1667, 0.8333, 0.426], ["C", 0.0, 0.0, 0.426], ["C", 0.1667, 0.3333, 0.426], ["C", 0.3333, 0.6667, 0.426], ["C", 0.3333, 0.1667, 0.426], ["C", 0.5, 0.5, 0.426], ["C", 0.6667, 0.8333, 0.426], ["C", 0.5, 1.0, 0.426], ["C", 0.6667, 0.3333, 0.426], ["C", 0.8333, 0.6667, 0.426], ["C", 0.8333, 0.1667, 0.426], ["Si", 1.0, 0.5, 0.3841], ["Si", 0.1667, 0.8333, 0.3841], ["Si", 0.0, 0.0, 0.3841], ["Si", 0.1667, 0.3333, 0.3841], ["Si", 0.3333, 0.6667, 0.3841], ["Si", 0.3333, 0.1667, 0.3841], ["Si", 0.5, 0.5, 0.3841], ["Si", 0.6667, 0.8333, 0.3841], ["Si", 0.5, 1.0, 0.3841], ["Si", 0.6667, 0.3333, 0.3841], ["Si", 0.8333, 0.6667, 0.3841], ["Si", 0.8333, 0.1667, 0.3841], ["C", 0.1667, 0.6667, 0.3701], ["C", 0.3333, 0.0, 0.3701], ["C", 0.1667, 0.1667, 0.3701], ["C", 0.3333, 0.5, 0.3701], ["C", 0.5, 0.8333, 0.3701], ["C", 0.5, 0.3333, 0.3701], ["C", 0.6667, 0.6667, 0.3701], ["C", 0.8333, 0.0, 0.3701], ["C", 0.6667, 0.1667, 0.3701], ["C", 0.8333, 0.5, 0.3701], ["C", 0.0, 0.8333, 0.3701], ["C", 0.0, 0.3333, 0.3701], ["H", 0.1667, 0.6667, 0.3464], ["H", 0.3333, 0.0, 0.3464], ["H", 0.1667, 0.1667, 0.3464], ["H", 0.3333, 0.5, 0.3464], ["H", 0.5, 0.8333, 0.3464], ["H", 0.5, 0.3333, 0.3464], ["H", 0.6667, 0.6667, 0.3464], ["H", 0.8333, 0.0, 0.3464], ["H", 0.6667, 0.1667, 0.3464], ["H", 0.8333, 0.5, 0.3464], ["H", 0.0, 0.8333, 0.3464], ["H", 0.0, 0.3333, 0.3464], ["Si", 0.0086, 0.5034, 0.9996], ["Si", 0.1751, 0.8383, 0.9995], ["Si", 0.0064, 0.0049, 0.9987], ["Si", 0.171, 0.3418, 0.002], ["Si", 0.3437, 0.6723, 0.0007], ["Si", 0.3339, 0.1729, 0.9993], ["Si", 0.5088, 0.5038, 0.9994], ["Si", 0.6718, 0.8356, 0.9985], ["Si", 0.5046, 0.0069, 0.0006], ["Si", 0.673, 0.3376, 0.9999], ["Si", 0.839, 0.6663, 0.9984], ["Si", 0.8335, 0.1684, 0.9974], ["C", 0.1751, 0.6717, 0.0141], ["C", 0.3362, 0.0065, 0.0137], ["C", 0.1687, 0.1712, 0.0144], ["C", 0.342, 0.5054, 0.0143], ["C", 0.5068, 0.8387, 0.0139], ["C", 0.5034, 0.3359, 0.0132], ["C", 0.6733, 0.6701, 0.0136], ["C", 0.8381, 0.0029, 0.0122], ["C", 0.6715, 0.1715, 0.0141], ["C", 0.8403, 0.5028, 0.014], ["C", 0.0048, 0.8363, 0.0122], ["C", 0.0006, 0.3345, 0.0139], ["Si", 0.1682, 0.6677, 0.0557], ["Si", 0.3336, 0.0012, 0.0556], ["Si", 0.1665, 0.1669, 0.0559], ["Si", 0.3353, 0.5013, 0.0561], ["Si", 0.5012, 0.8341, 0.0557], ["Si", 0.5004, 0.3337, 0.0555], ["Si", 0.6681, 0.6674, 0.0554], ["Si", 0.8341, 0.0005, 0.0549], ["Si", 0.668, 0.1679, 0.0556], ["Si", 0.8346, 0.5004, 0.0555], ["Si", 0.0004, 0.8336, 0.055], ["Si", 0.999, 0.333, 0.0556], ["C", 0.1667, 0.5, 0.0696], ["C", 0.3333, 0.8333, 0.0696], ["C", 0.1667, 1.0, 0.0696], ["C", 0.3333, 0.3333, 0.0696], ["C", 0.5, 0.6667, 0.0696], ["C", 0.5, 0.1667, 0.0696], ["C", 0.6667, 0.5, 0.0696], ["C", 0.8333, 0.8333, 0.0696], ["C", 0.6667, 1.0, 0.0696], ["C", 0.8333, 0.3333, 0.0696], ["C", 0.0, 0.6667, 0.0696], ["C", 0.0, 0.1667, 0.0696], ["Si", 0.1667, 0.5, 0.1116], ["Si", 0.3333, 0.8333, 0.1116], ["Si", 0.1667, 1.0, 0.1116], ["Si", 0.3333, 0.3333, 0.1116], ["Si", 0.5, 0.6667, 0.1116], ["Si", 0.5, 0.1667, 0.1116], ["Si", 0.6667, 0.5, 0.1116], ["Si", 0.8333, 0.8333, 0.1116], ["Si", 0.6667, 1.0, 0.1116], ["Si", 0.8333, 0.3333, 0.1116], ["Si", 0.0, 0.6667, 0.1116], ["Si", 0.0, 0.1667, 0.1116], ["C", 0.1667, 0.6667, 0.1256], ["C", 0.3333, 0.0, 0.1256], ["C", 0.1667, 0.1667, 0.1256], ["C", 0.3333, 0.5, 0.1256], ["C", 0.5, 0.8333, 0.1256], ["C", 0.5, 0.3333, 0.1256], ["C", 0.6667, 0.6667, 0.1256], ["C", 0.8333, 0.0, 0.1256], ["C", 0.6667, 0.1667, 0.1256], ["C", 0.8333, 0.5, 0.1256], ["C", 0.0, 0.8333, 0.1256], ["C", 0.0, 0.3333, 0.1256], ["Si", 0.1667, 0.6667, 0.1674], ["Si", 0.3333, 0.0, 0.1674], ["Si", 0.1667, 0.1667, 0.1674], ["Si", 0.3333, 0.5, 0.1674], ["Si", 0.5, 0.8333, 0.1674], ["Si", 0.5, 0.3333, 0.1674], ["Si", 0.6667, 0.6667, 0.1674], ["Si", 0.8333, 0.0, 0.1674], ["Si", 0.6667, 0.1667, 0.1674], ["Si", 0.8333, 0.5, 0.1674], ["Si", 0.0, 0.8333, 0.1674], ["Si", 0.0, 0.3333, 0.1674], ["C", 1.0, 0.5, 0.1812], ["C", 0.1667, 0.8333, 0.1812], ["C", 0.0, 0.0, 0.1812], ["C", 0.1667, 0.3333, 0.1812], ["C", 0.3333, 0.6667, 0.1812], ["C", 0.3333, 0.1667, 0.1812], ["C", 0.5, 0.5, 0.1812], ["C", 0.6667, 0.8333, 0.1812], ["C", 0.5, 1.0, 0.1812], ["C", 0.6667, 0.3333, 0.1812], ["C", 0.8333, 0.6667, 0.1812], ["C", 0.8333, 0.1667, 0.1812], ["Si", 1.0, 0.5, 0.2232], ["Si", 0.1667, 0.8333, 0.2232], ["Si", 0.0, 0.0, 0.2232], ["Si", 0.1667, 0.3333, 0.2232], ["Si", 0.3333, 0.6667, 0.2232], ["Si", 0.3333, 0.1667, 0.2232], ["Si", 0.5, 0.5, 0.2232], ["Si", 0.6667, 0.8333, 0.2232], ["Si", 0.5, 1.0, 0.2232], ["Si", 0.6667, 0.3333, 0.2232], ["Si", 0.8333, 0.6667, 0.2232], ["Si", 0.8333, 0.1667, 0.2232], ["C", 0.1667, 0.6667, 0.2371], ["C", 0.3333, 0.0, 0.2371], ["C", 0.1667, 0.1667, 0.2371], ["C", 0.3333, 0.5, 0.2371], ["C", 0.5, 0.8333, 0.2371], ["C", 0.5, 0.3333, 0.2371], ["C", 0.6667, 0.6667, 0.2371], ["C", 0.8333, 0.0, 0.2371], ["C", 0.6667, 0.1667, 0.2371], ["C", 0.8333, 0.5, 0.2371], ["C", 0.0, 0.8333, 0.2371], ["C", 0.0, 0.3333, 0.2371], ["H", 0.1667, 0.6667, 0.2608], ["H", 0.3333, 0.0, 0.2608], ["H", 0.1667, 0.1667, 0.2608], ["H", 0.3333, 0.5, 0.2608], ["H", 0.5, 0.8333, 0.2608], ["H", 0.5, 0.3333, 0.2608], ["H", 0.6667, 0.6667, 0.2608], ["H", 0.8333, 0.0, 0.2608], ["H", 0.6667, 0.1667, 0.2608], ["H", 0.8333, 0.5, 0.2608], ["H", 0.0, 0.8333, 0.2608], ["H", 0.0, 0.3333, 0.2608], ["O", 0.8599, 0.6071, 0.8523], ["Si", 0.1704, 0.2065, 0.9495], ["N", 0.1146, 0.713, 0.6985], ["N", 0.0428, 0.7765, 0.9092], ["O", 0.1977, 0.0433, 0.6956], ["N", 0.0205, 0.0275, 0.9586], ["Si", 0.5233, 0.6684, 0.9474], ["O", 0.9008, 0.4728, 0.903], ["Si", 0.6271, 0.9986, 0.793], ["O", 0.4552, 0.8151, 0.6963], ["O", 0.5024, 0.6476, 0.9104], ["N", 0.994, 0.5093, 0.6438], ["Si", 0.3385, 0.1399, 0.7195], ["N", 0.4627, 0.2894, 0.6991], ["Si", 0.8338, 0.835, 0.6596], ["N", 0.6687, 0.3353, 0.9612], ["N", 0.0156, 0.896, 0.8179], ["Al", 0.9243, 0.0145, 0.7166], ["N", 0.1813, 0.8362, 0.9608], ["Si", 0.5237, 0.0235, 0.8884], ["Al", 0.6244, 0.0719, 0.726], ["Si", 0.6521, 0.1631, 0.6562], ["N", 0.4708, 0.5289, 0.8067], ["Si", 0.898, 0.1372, 0.7596], ["N", 0.1786, 0.356, 0.9639], ["Si", 0.609, 0.5674, 0.7848], ["N", 0.3571, 0.6677, 0.9604], ["Al", 0.5524, 0.1958, 0.8374], ["Al", 0.2379, 0.9054, 0.685], ["Al", 0.5119, 0.692, 0.8308], ["O", 0.7787, 0.4702, 0.7027], ["Al", 0.0078, 0.6678, 0.6619], ["Al", 0.0348, 0.4347, 0.8885], ["N", 0.7751, 0.7012, 0.7944], ["N", 0.4247, 0.3537, 0.8691], ["Al", 0.1497, 0.1375, 0.666], ["N", 0.4673, 0.4682, 0.649], ["Si", 0.3258, 0.1656, 0.8802], ["O", 0.1884, 0.6108, 0.8021], ["N", 0.3739, 0.9963, 0.7228], ["O", 0.8582, 0.9707, 0.9054], ["Si", 0.3504, 0.8973, 0.7555], ["N", 0.62, 0.2967, 0.6447], ["N", 0.8041, 0.1401, 0.7891], ["Si", 0.6536, 0.1678, 0.9485], ["N", 0.1554, 0.088, 0.8656], ["N", 0.2005, 0.1978, 0.8087], ["Al", 0.9427, 0.8692, 0.7787], ["O", 0.99, 0.0002, 0.6442], ["N", 0.4247, 0.0841, 0.8661], ["Al", 0.3576, 0.6734, 0.8928], ["N", 0.6864, 0.5079, 0.9075], ["O", 0.0707, 0.1746, 0.6982], ["Al", 0.1695, 0.8586, 0.8159], ["Al", 0.7481, 0.9088, 0.8712], ["O", 0.4741, 0.2681, 0.8127], ["N", 0.9621, 0.3596, 0.699], ["Si", 0.0699, 0.6869, 0.7353], ["O", 0.2707, 0.5003, 0.6964], ["N", 0.2923, 0.9499, 0.7856], ["N", 0.8529, 0.6955, 0.6469], ["Al", 0.3402, 0.1413, 0.788], ["N", 0.0413, 0.519, 0.9621], ["Al", 0.8833, 0.6271, 0.8926], ["O", 0.8165, 0.1931, 0.6427], ["Al", 0.1048, 0.3403, 0.7141], ["N", 0.3498, 0.6354, 0.8531], ["N", 0.1743, 0.8401, 0.6473], ["O", 0.5837, 0.1201, 0.8048], ["N", 0.6699, 0.7158, 0.8578], ["Si", 0.8737, 0.4649, 0.837], ["N", 0.8405, 0.6416, 0.9604], ["Al", 0.8167, 0.1677, 0.8573], ["N", 0.8048, 0.1497, 0.9593], ["N", 0.1551, 0.3369, 0.6472], ["Si", 0.6799, 0.4973, 0.9469], ["Al", 0.827, 0.9941, 0.9438], ["Si", 0.4734, 0.3109, 0.6614], ["Al", 0.2236, 0.8732, 0.8847], ["Al", 0.2821, 0.6791, 0.7056], ["N", 0.6867, 0.8435, 0.6463], ["N", 0.0323, 0.4797, 0.8488], ["N", 0.6225, 0.1682, 0.9119], ["N", 0.7945, 0.0641, 0.7295], ["O", 0.2705, 0.0448, 0.91], ["N", 0.6619, 0.5016, 0.7569], ["Si", 0.3195, 0.4919, 0.6596], ["Al", 0.6188, 0.3829, 0.7245], ["O", 0.1587, 0.2137, 0.9146], ["N", 0.3173, 0.2059, 0.752], ["N", 0.2439, 0.7074, 0.7462], ["N", 0.5041, 0.0175, 0.9631], ["N", 0.5332, 0.5189, 0.9604], ["Si", 0.0684, 0.0672, 0.8332], ["Al", 0.1221, 0.5187, 0.7693], ["O", 0.9492, 0.2464, 0.8867], ["N", 0.1917, 0.7802, 0.8484], ["N", 0.356, 0.6562, 0.6452], ["N", 0.6675, 0.8268, 0.9597], ["Al", 0.0158, 0.6621, 0.9453], ["N", 0.9891, 0.0379, 0.7587], ["Al", 0.7135, 0.3442, 0.8948], ["N", 0.194, 0.5327, 0.9109], ["Al", 0.361, 0.858, 0.9454], ["O", 0.5851, 0.8512, 0.8087], ["N", 0.6442, 0.0017, 0.8677], ["O", 0.6404, 0.1277, 0.6894], ["Al", 0.8272, 0.7397, 0.8334], ["N", 0.3829, 0.8584, 0.9041], ["N", 0.9578, 0.5106, 0.7483], ["Al", 0.5574, 0.5407, 0.8845], ["Al", 0.0216, 0.1236, 0.8872], ["Si", 0.1823, 0.5068, 0.9475], ["N", 0.6959, 0.2641, 0.742], ["Si", 0.8524, 0.3893, 0.7202], ["Al", 0.9845, 0.3537, 0.66], ["Si", 0.8452, 0.578, 0.7712], ["N", 0.7392, 0.3066, 0.8537], ["O", 0.8695, 0.8668, 0.6941], ["O", 0.3033, 0.1814, 0.963], ["Al", 0.1223, 0.9398, 0.9354], ["Al", 0.3773, 0.3538, 0.8281], ["Al", 0.5153, 0.8238, 0.6606], ["Si", 0.1969, 0.6265, 0.8384], ["N", 0.8312, 0.4582, 0.8002], ["Al", 0.1642, 0.2124, 0.7686], ["O", 0.5306, 0.9511, 0.7604], ["N", 0.3182, 0.1745, 0.6455], ["Al", 0.7384, 0.2743, 0.7826], ["N", 0.0868, 0.328, 0.756], ["N", 0.9093, 0.0543, 0.8472], ["O", 0.5294, 0.9975, 0.6418], ["N", 0.9849, 0.7482, 0.758]]}, "structure_after_r2scan": {"lattice_angstrom": [[9.228, 5.328, 0.0], [-9.228, 5.328, 0.0], [0.0, 0.0, 45.13]], "sites_fractional": [["Si", 0.9974, 0.5033, 0.607], ["Si", 0.1701, 0.8355, 0.6101], ["Si", 0.9974, 0.9971, 0.6061], ["Si", 0.161, 0.3302, 0.6075], ["Si", 0.3295, 0.6607, 0.6076], ["Si", 0.3277, 0.1645, 0.608], ["Si", 0.4935, 0.495, 0.6095], ["Si", 0.6676, 0.8311, 0.608], ["Si", 0.4981, 0.9952, 0.6045], ["Si", 0.6576, 0.3305, 0.6068], ["Si", 0.8332, 0.667, 0.6088], ["Si", 0.829, 0.1679, 0.6048], ["C", 0.167, 0.6682, 0.5935], ["C", 0.3336, 0.0005, 0.5939], ["C", 0.1618, 0.1642, 0.5935], ["C", 0.3291, 0.495, 0.5934], ["C", 0.4985, 0.8287, 0.5935], ["C", 0.4943, 0.3324, 0.5933], ["C", 0.6631, 0.6628, 0.5948], ["C", 0.8314, 0.0003, 0.5935], ["C", 0.6629, 0.1655, 0.5922], ["C", 0.8273, 0.4982, 0.5937], ["C", 0.0005, 0.8329, 0.5935], ["C", 0.997, 0.3329, 0.5932], ["Si", 0.1669, 0.6674, 0.5519], ["Si", 0.3328, 0.9997, 0.5517], ["Si", 0.1659, 0.1662, 0.5515], ["Si", 0.3326, 0.4988, 0.5517], ["Si", 0.4994, 0.8317, 0.5514], ["Si", 0.4991, 0.3339, 0.5516], ["Si", 0.6656, 0.6651, 0.5522], ["Si", 0.833, 0.9998, 0.5513], ["Si", 0.666, 0.1669, 0.5506], ["Si", 0.8319, 0.5002, 0.5518], ["Si", 0.0006, 0.8329, 0.5519], ["Si", 0.0, 0.3336, 0.5513], ["C", 0.1667, 0.5, 0.5376], ["C", 0.3333, 0.8333, 0.5376], ["C", 0.1667, 1.0, 0.5376], ["C", 0.3333, 0.3333, 0.5376], ["C", 0.5, 0.6667, 0.5376], ["C", 0.5, 0.1667, 0.5376], ["C", 0.6667, 0.5, 0.5376], ["C", 0.8333, 0.8333, 0.5376], ["C", 0.6667, 1.0, 0.5376], ["C", 0.8333, 0.3333, 0.5376], ["C", 0.0, 0.6667, 0.5376], ["C", 0.0, 0.1667, 0.5376], ["Si", 0.1667, 0.5, 0.4956], ["Si", 0.3333, 0.8333, 0.4956], ["Si", 0.1667, 1.0, 0.4956], ["Si", 0.3333, 0.3333, 0.4956], ["Si", 0.5, 0.6667, 0.4956], ["Si", 0.5, 0.1667, 0.4956], ["Si", 0.6667, 0.5, 0.4956], ["Si", 0.8333, 0.8333, 0.4956], ["Si", 0.6667, 1.0, 0.4956], ["Si", 0.8333, 0.3333, 0.4956], ["Si", 0.0, 0.6667, 0.4956], ["Si", 0.0, 0.1667, 0.4956], ["C", 0.1667, 0.6667, 0.4817], ["C", 0.3333, 0.0, 0.4817], ["C", 0.1667, 0.1667, 0.4817], ["C", 0.3333, 0.5, 0.4817], ["C", 0.5, 0.8333, 0.4817], ["C", 0.5, 0.3333, 0.4817], ["C", 0.6667, 0.6667, 0.4817], ["C", 0.8333, 0.0, 0.4817], ["C", 0.6667, 0.1667, 0.4817], ["C", 0.8333, 0.5, 0.4817], ["C", 0.0, 0.8333, 0.4817], ["C", 0.0, 0.3333, 0.4817], ["Si", 0.1667, 0.6667, 0.4398], ["Si", 0.3333, 0.0, 0.4398], ["Si", 0.1667, 0.1667, 0.4398], ["Si", 0.3333, 0.5, 0.4398], ["Si", 0.5, 0.8333, 0.4398], ["Si", 0.5, 0.3333, 0.4398], ["Si", 0.6667, 0.6667, 0.4398], ["Si", 0.8333, 0.0, 0.4398], ["Si", 0.6667, 0.1667, 0.4398], ["Si", 0.8333, 0.5, 0.4398], ["Si", 0.0, 0.8333, 0.4398], ["Si", 0.0, 0.3333, 0.4398], ["C", 1.0, 0.5, 0.426], ["C", 0.1667, 0.8333, 0.426], ["C", 0.0, 0.0, 0.426], ["C", 0.1667, 0.3333, 0.426], ["C", 0.3333, 0.6667, 0.426], ["C", 0.3333, 0.1667, 0.426], ["C", 0.5, 0.5, 0.426], ["C", 0.6667, 0.8333, 0.426], ["C", 0.5, 1.0, 0.426], ["C", 0.6667, 0.3333, 0.426], ["C", 0.8333, 0.6667, 0.426], ["C", 0.8333, 0.1667, 0.426], ["Si", 1.0, 0.5, 0.3841], ["Si", 0.1667, 0.8333, 0.3841], ["Si", 0.0, 0.0, 0.3841], ["Si", 0.1667, 0.3333, 0.3841], ["Si", 0.3333, 0.6667, 0.3841], ["Si", 0.3333, 0.1667, 0.3841], ["Si", 0.5, 0.5, 0.3841], ["Si", 0.6667, 0.8333, 0.3841], ["Si", 0.5, 1.0, 0.3841], ["Si", 0.6667, 0.3333, 0.3841], ["Si", 0.8333, 0.6667, 0.3841], ["Si", 0.8333, 0.1667, 0.3841], ["C", 0.1667, 0.6667, 0.3701], ["C", 0.3333, 0.0, 0.3701], ["C", 0.1667, 0.1667, 0.3701], ["C", 0.3333, 0.5, 0.3701], ["C", 0.5, 0.8333, 0.3701], ["C", 0.5, 0.3333, 0.3701], ["C", 0.6667, 0.6667, 0.3701], ["C", 0.8333, 0.0, 0.3701], ["C", 0.6667, 0.1667, 0.3701], ["C", 0.8333, 0.5, 0.3701], ["C", 0.0, 0.8333, 0.3701], ["C", 0.0, 0.3333, 0.3701], ["H", 0.1667, 0.6667, 0.3464], ["H", 0.3333, 0.0, 0.3464], ["H", 0.1667, 0.1667, 0.3464], ["H", 0.3333, 0.5, 0.3464], ["H", 0.5, 0.8333, 0.3464], ["H", 0.5, 0.3333, 0.3464], ["H", 0.6667, 0.6667, 0.3464], ["H", 0.8333, 0.0, 0.3464], ["H", 0.6667, 0.1667, 0.3464], ["H", 0.8333, 0.5, 0.3464], ["H", 0.0, 0.8333, 0.3464], ["H", 0.0, 0.3333, 0.3464], ["Si", 0.0061, 0.5003, 0.9998], ["Si", 0.1718, 0.8353, 0.9997], ["Si", 0.0034, 0.0012, 0.9992], ["Si", 0.1681, 0.3382, 0.0021], ["Si", 0.3403, 0.6686, 0.001], ["Si", 0.3312, 0.1697, 0.9996], ["Si", 0.5058, 0.5002, 0.9997], ["Si", 0.6682, 0.832, 0.9988], ["Si", 0.5014, 0.0032, 0.0008], ["Si", 0.6699, 0.3336, 0.0001], ["Si", 0.8353, 0.6623, 0.9987], ["Si", 0.8307, 0.165, 0.9977], ["C", 0.1725, 0.6692, 0.0142], ["C", 0.3337, 0.0036, 0.0138], ["C", 0.1663, 0.1683, 0.0145], ["C", 0.339, 0.5021, 0.0143], ["C", 0.5039, 0.8356, 0.014], ["C", 0.5011, 0.3329, 0.0133], ["C", 0.6705, 0.6672, 0.0137], ["C", 0.8355, 0.9998, 0.0123], ["C", 0.669, 0.1681, 0.0142], ["C", 0.8375, 0.4995, 0.0141], ["C", 0.0019, 0.833, 0.0123], ["C", 0.9983, 0.3314, 0.0139], ["Si", 0.1679, 0.6674, 0.0558], ["Si", 0.3331, 0.0008, 0.0557], ["Si", 0.166, 0.1665, 0.056], ["Si", 0.3349, 0.5007, 0.0561], ["Si", 0.5006, 0.8334, 0.0558], ["Si", 0.4999, 0.3331, 0.0555], ["Si", 0.6677, 0.6669, 0.0554], ["Si", 0.8336, 0.9999, 0.055], ["Si", 0.6676, 0.1674, 0.0557], ["Si", 0.8342, 0.4996, 0.0556], ["Si", 0.9998, 0.833, 0.0551], ["Si", 0.9984, 0.3324, 0.0556], ["C", 0.1667, 0.5, 0.0696], ["C", 0.3333, 0.8333, 0.0696], ["C", 0.1667, 1.0, 0.0696], ["C", 0.3333, 0.3333, 0.0696], ["C", 0.5, 0.6667, 0.0696], ["C", 0.5, 0.1667, 0.0696], ["C", 0.6667, 0.5, 0.0696], ["C", 0.8333, 0.8333, 0.0696], ["C", 0.6667, 1.0, 0.0696], ["C", 0.8333, 0.3333, 0.0696], ["C", 0.0, 0.6667, 0.0696], ["C", 0.0, 0.1667, 0.0696], ["Si", 0.1667, 0.5, 0.1116], ["Si", 0.3333, 0.8333, 0.1116], ["Si", 0.1667, 1.0, 0.1116], ["Si", 0.3333, 0.3333, 0.1116], ["Si", 0.5, 0.6667, 0.1116], ["Si", 0.5, 0.1667, 0.1116], ["Si", 0.6667, 0.5, 0.1116], ["Si", 0.8333, 0.8333, 0.1116], ["Si", 0.6667, 1.0, 0.1116], ["Si", 0.8333, 0.3333, 0.1116], ["Si", 0.0, 0.6667, 0.1116], ["Si", 0.0, 0.1667, 0.1116], ["C", 0.1667, 0.6667, 0.1256], ["C", 0.3333, 0.0, 0.1256], ["C", 0.1667, 0.1667, 0.1256], ["C", 0.3333, 0.5, 0.1256], ["C", 0.5, 0.8333, 0.1256], ["C", 0.5, 0.3333, 0.1256], ["C", 0.6667, 0.6667, 0.1256], ["C", 0.8333, 0.0, 0.1256], ["C", 0.6667, 0.1667, 0.1256], ["C", 0.8333, 0.5, 0.1256], ["C", 0.0, 0.8333, 0.1256], ["C", 0.0, 0.3333, 0.1256], ["Si", 0.1667, 0.6667, 0.1674], ["Si", 0.3333, 0.0, 0.1674], ["Si", 0.1667, 0.1667, 0.1674], ["Si", 0.3333, 0.5, 0.1674], ["Si", 0.5, 0.8333, 0.1674], ["Si", 0.5, 0.3333, 0.1674], ["Si", 0.6667, 0.6667, 0.1674], ["Si", 0.8333, 0.0, 0.1674], ["Si", 0.6667, 0.1667, 0.1674], ["Si", 0.8333, 0.5, 0.1674], ["Si", 0.0, 0.8333, 0.1674], ["Si", 0.0, 0.3333, 0.1674], ["C", 1.0, 0.5, 0.1812], ["C", 0.1667, 0.8333, 0.1812], ["C", 0.0, 0.0, 0.1812], ["C", 0.1667, 0.3333, 0.1812], ["C", 0.3333, 0.6667, 0.1812], ["C", 0.3333, 0.1667, 0.1812], ["C", 0.5, 0.5, 0.1812], ["C", 0.6667, 0.8333, 0.1812], ["C", 0.5, 1.0, 0.1812], ["C", 0.6667, 0.3333, 0.1812], ["C", 0.8333, 0.6667, 0.1812], ["C", 0.8333, 0.1667, 0.1812], ["Si", 1.0, 0.5, 0.2232], ["Si", 0.1667, 0.8333, 0.2232], ["Si", 0.0, 0.0, 0.2232], ["Si", 0.1667, 0.3333, 0.2232], ["Si", 0.3333, 0.6667, 0.2232], ["Si", 0.3333, 0.1667, 0.2232], ["Si", 0.5, 0.5, 0.2232], ["Si", 0.6667, 0.8333, 0.2232], ["Si", 0.5, 1.0, 0.2232], ["Si", 0.6667, 0.3333, 0.2232], ["Si", 0.8333, 0.6667, 0.2232], ["Si", 0.8333, 0.1667, 0.2232], ["C", 0.1667, 0.6667, 0.2371], ["C", 0.3333, 0.0, 0.2371], ["C", 0.1667, 0.1667, 0.2371], ["C", 0.3333, 0.5, 0.2371], ["C", 0.5, 0.8333, 0.2371], ["C", 0.5, 0.3333, 0.2371], ["C", 0.6667, 0.6667, 0.2371], ["C", 0.8333, 0.0, 0.2371], ["C", 0.6667, 0.1667, 0.2371], ["C", 0.8333, 0.5, 0.2371], ["C", 0.0, 0.8333, 0.2371], ["C", 0.0, 0.3333, 0.2371], ["H", 0.1667, 0.6667, 0.2608], ["H", 0.3333, 0.0, 0.2608], ["H", 0.1667, 0.1667, 0.2608], ["H", 0.3333, 0.5, 0.2608], ["H", 0.5, 0.8333, 0.2608], ["H", 0.5, 0.3333, 0.2608], ["H", 0.6667, 0.6667, 0.2608], ["H", 0.8333, 0.0, 0.2608], ["H", 0.6667, 0.1667, 0.2608], ["H", 0.8333, 0.5, 0.2608], ["H", 0.0, 0.8333, 0.2608], ["H", 0.0, 0.3333, 0.2608], ["O", 0.8537, 0.5947, 0.8524], ["Si", 0.1654, 0.1996, 0.9498], ["N", 0.1104, 0.7047, 0.6987], ["N", 0.0362, 0.7665, 0.9094], ["O", 0.1945, 0.0346, 0.6955], ["N", 0.0159, 0.0214, 0.9591], ["Si", 0.5194, 0.6629, 0.9475], ["O", 0.8937, 0.4612, 0.9029], ["Si", 0.6199, 0.986, 0.7929], ["O", 0.4546, 0.8068, 0.6969], ["O", 0.4981, 0.6402, 0.9105], ["N", 0.9921, 0.5047, 0.6439], ["Si", 0.3337, 0.1302, 0.7195], ["N", 0.4583, 0.2803, 0.6993], ["Si", 0.8317, 0.8293, 0.6596], ["N", 0.6639, 0.3286, 0.9614], ["N", 0.0081, 0.8836, 0.8182], ["Al", 0.9201, 0.0049, 0.7165], ["N", 0.1762, 0.8314, 0.9609], ["Si", 0.5167, 0.0131, 0.8886], ["Al", 0.619, 0.0614, 0.7258], ["Si", 0.6499, 0.1585, 0.6563], ["N", 0.4653, 0.5169, 0.8071], ["Si", 0.8901, 0.1234, 0.7594], ["N", 0.1741, 0.3499, 0.9638], ["Si", 0.6027, 0.5537, 0.7851], ["N", 0.3532, 0.6621, 0.9604], ["Al", 0.5459, 0.1839, 0.8373], ["Al", 0.2341, 0.8966, 0.6853], ["Al", 0.5065, 0.6809, 0.831], ["O", 0.7743, 0.4596, 0.7029], ["Al", 0.0061, 0.6632, 0.6617], ["Al", 0.0285, 0.4237, 0.8889], ["N", 0.7684, 0.6881, 0.7946], ["N", 0.4155, 0.3423, 0.8695], ["Al", 0.1469, 0.1301, 0.6661], ["N", 0.4641, 0.4629, 0.6492], ["Si", 0.3187, 0.1544, 0.88], ["O", 0.1803, 0.599, 0.8022], ["N", 0.3696, 0.9865, 0.7229], ["O", 0.8517, 0.96, 0.9058], ["Si", 0.3445, 0.8867, 0.7555], ["N", 0.6161, 0.2907, 0.6448], ["N", 0.7964, 0.1263, 0.7888], ["Si", 0.6484, 0.1605, 0.9487], ["N", 0.1484, 0.0777, 0.8655], ["N", 0.1941, 0.1854, 0.8087], ["Al", 0.9365, 0.8566, 0.7789], ["O", 0.9871, 0.9945, 0.6443], ["N", 0.4192, 0.0742, 0.8662], ["Al", 0.3521, 0.6642, 0.8928], ["N", 0.6798, 0.4971, 0.9076], ["O", 0.0678, 0.166, 0.6984], ["Al", 0.1631, 0.8466, 0.816], ["Al", 0.741, 0.8964, 0.8717], ["O", 0.4669, 0.2563, 0.8131], ["N", 0.9591, 0.3512, 0.6991], ["Si", 0.0647, 0.6762, 0.7355], ["O", 0.268, 0.4933, 0.6965], ["N", 0.2855, 0.9386, 0.7857], ["N", 0.8516, 0.6908, 0.6468], ["Al", 0.3338, 0.13, 0.7881], ["N", 0.0385, 0.5149, 0.9622], ["Al", 0.8769, 0.6158, 0.8928], ["O", 0.8144, 0.1896, 0.6428], ["Al", 0.1014, 0.3311, 0.7143], ["N", 0.3441, 0.6245, 0.8533], ["N", 0.1729, 0.8344, 0.6474], ["O", 0.5768, 0.1073, 0.805], ["N", 0.664, 0.7039, 0.858], ["Si", 0.8681, 0.4531, 0.8372], ["N", 0.835, 0.6347, 0.9606], ["Al", 0.8093, 0.1555, 0.8581], ["N", 0.7995, 0.1428, 0.9596], ["N", 0.1527, 0.3335, 0.6473], ["Si", 0.6749, 0.4901, 0.9471], ["Al", 0.8226, 0.9881, 0.9441], ["Si", 0.4702, 0.305, 0.6615], ["Al", 0.2166, 0.8614, 0.8851], ["Al", 0.2801, 0.6721, 0.7058], ["N", 0.6848, 0.8388, 0.6466], ["N", 0.0269, 0.4691, 0.8491], ["N", 0.6158, 0.1584, 0.9121], ["N", 0.7874, 0.0507, 0.7292], ["O", 0.2642, 0.0343, 0.9098], ["N", 0.6557, 0.4898, 0.7571], ["Si", 0.3167, 0.4869, 0.6596], ["Al", 0.6146, 0.3727, 0.7246], ["O", 0.1512, 0.2011, 0.9149], ["N", 0.3106, 0.1939, 0.752], ["N", 0.2385, 0.6972, 0.7463], ["N", 0.4993, 0.0107, 0.9633], ["N", 0.5296, 0.5142, 0.9606], ["Si", 0.0605, 0.0552, 0.8332], ["Al", 0.1158, 0.5064, 0.7694], ["O", 0.9431, 0.2359, 0.8872], ["N", 0.1848, 0.7687, 0.8487], ["N", 0.3545, 0.6519, 0.6455], ["N", 0.6628, 0.8215, 0.9598], ["Al", 0.0111, 0.657, 0.9458], ["N", 0.9825, 0.0261, 0.7587], ["Al", 0.7068, 0.3337, 0.8949], ["N", 0.1889, 0.5237, 0.9109], ["Al", 0.3551, 0.8512, 0.9456], ["O", 0.5768, 0.838, 0.8086], ["N", 0.6369, 0.989, 0.8684], ["O", 0.6361, 0.1203, 0.6894], ["Al", 0.8211, 0.7277, 0.8337], ["N", 0.3763, 0.8482, 0.9044], ["N", 0.9525, 0.4995, 0.7485], ["Al", 0.55, 0.5293, 0.8847], ["Al", 0.015, 0.1127, 0.8872], ["Si", 0.178, 0.5007, 0.9475], ["N", 0.6913, 0.2534, 0.742], ["Si", 0.848, 0.3788, 0.7203], ["Al", 0.9831, 0.3498, 0.66], ["Si", 0.8398, 0.566, 0.7713], ["N", 0.7332, 0.2941, 0.8539], ["O", 0.8665, 0.857, 0.6941], ["O", 0.2995, 0.1771, 0.9633], ["Al", 0.1164, 0.9331, 0.9353], ["Al", 0.3691, 0.3413, 0.8284], ["Al", 0.5138, 0.8189, 0.661], ["Si", 0.1911, 0.6155, 0.8385], ["N", 0.8242, 0.4454, 0.8004], ["Al", 0.1577, 0.2007, 0.7686], ["O", 0.5246, 0.9399, 0.7603], ["N", 0.3148, 0.1701, 0.6457], ["Al", 0.732, 0.2613, 0.7827], ["N", 0.0802, 0.3167, 0.7562], ["N", 0.9017, 0.0437, 0.8476], ["O", 0.5286, 0.9933, 0.6419], ["N", 0.9795, 0.7361, 0.7585]]}, "definitions": "The barrier for holes is the channel's valence edge less the insulator's, and that for electrons is the insulator's conduction edge less the channel's. By our own rule, the glass's valence edge passes over one filled level for every 20 anions, which in oxides usually puts it 0.2 to 0.7 eV under the highest, and with nitrogen can put it further. Its conduction edge passes over up to as many empty levels that are spread over fewer than ten atoms.", "run_times": ["r²SCAN and HSE06 on the channel's crystal (8 atoms): 8 s on 16 vCPUs (Intel Xeon).", "melt, quench and vibrations of the glass with PET-MAD, 6 runs (131 atoms): 1,250 to 4,583 s each on 4 vCPUs (AMD EPYC, Intel Xeon).", "r²SCAN relaxation of the glass in the DFT code, 6 runs (131 atoms): 103 to 404 s each on 16 vCPUs (AMD EPYC, Intel Xeon).", "levels of the glass in the DFT code, once with HSE06 and twice with dielectric-dependent PBE0, 6 runs (131 atoms): 139 to 274 s each on 16 vCPUs (AMD EPYC).", "melt and quench of the insulator on the channel with PET-MAD, 10 runs (301 atoms): 587 to 1,867 s each on 16 vCPUs (AMD EPYC, Intel Xeon).", "r²SCAN relaxation of the stack in the DFT code, 10 runs (397 atoms): 137 to 647 s each on 16 vCPUs (Intel Xeon)."]}